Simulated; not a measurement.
{"formula": "Sr2La2O5", "space_group": "Cmce", "property": "infrared spectrum", "method": {"name": "r²SCAN, from the harmonic vibrations at Γ and the Born charges", "program": "dft", "known_error": "In our tests of r²SCAN on 200 measured infrared and Raman lines of 41 crystals, half of the frequencies were within 1.6% and nine in ten within 7%, soft ones worst, but no intensity was compared with a measurement."}, "notes": ["By symmetry, the optical modes are 6Ag + 6B1g + 6B2g + 6B3g, seen in Raman spectra alone; 8B1u + 8B2u + 5B3u, seen in infrared spectra alone; and 6Au, seen in neither.", "Only a few kinds of bond are examined in naming a mode's motion, so it may also stretch others.", "The lines are at their harmonic, transverse frequencies. Stability away from Γ wasn't calculated. Intensities are areas, averaged over directions and for a mole of the formula as it's written. A relative one has the largest as 100, and is null where symmetry forbids the line. Brackets give the direction of the field that is absorbed. Only the main shares of the kinetic energy are given.", "The remaining notes are on the crystal's structure and ground state.", "The gap in r²SCAN is typically 20 to 30% too narrow, by our tests."], "caution": "Some of these results are doubtful; see the notes after them.", "values": {"infrared_active_lines": 21, "strongest_line_cm-1": 152, "its_intensity_km_per_mol": 1720, "total_intensity_km_per_mol": 7240, "highest_polar_longitudinal_frequency_cm-1": 553, "lines": [{"frequency_cm-1": 61, "symmetry": "B1g", "relative_intensity": null, "raman_active": true, "kinetic_energy": "Sr 76%, La 22%"}, {"frequency_cm-1": 73, "symmetry": "B2g", "relative_intensity": null, "raman_active": true, "kinetic_energy": "La 69%, Sr 28%"}, {"frequency_cm-1": 76, "symmetry": "B1u (∥ c)", "relative_intensity": 0, "raman_active": false, "kinetic_energy": "Sr 97%"}, {"frequency_cm-1": 91, "symmetry": "Ag", "relative_intensity": null, "raman_active": true, "kinetic_energy": "La 100%"}, {"frequency_cm-1": 100, "symmetry": "B2u (∥ b)", "relative_intensity": 1, "raman_active": false, "kinetic_energy": "Sr 64%, La 35%"}, {"frequency_cm-1": 103, "symmetry": "B1u (∥ c)", "relative_intensity": 3, "raman_active": false, "kinetic_energy": "Sr 64%, La 31%"}, {"frequency_cm-1": 105, "symmetry": "Au", "relative_intensity": null, "raman_active": false, "kinetic_energy": "La 94%"}, {"frequency_cm-1": 106, "symmetry": "B1g", "relative_intensity": null, "raman_active": true, "kinetic_energy": "O 93%", "motion": "stretches La–O"}, {"frequency_cm-1": 120, "symmetry": "B1g", "relative_intensity": null, "raman_active": true, "kinetic_energy": "La 71%, Sr 20%"}, {"frequency_cm-1": 128, "symmetry": "B3g", "relative_intensity": null, "raman_active": true, "kinetic_energy": "La 48%, Sr 46%"}, {"frequency_cm-1": 132, "symmetry": "B2u (∥ b)", "relative_intensity": 10, "raman_active": false, "kinetic_energy": "Sr 62%, O 20%, La 19%", "motion": "stretches Sr–O"}, {"frequency_cm-1": 140, "symmetry": "Ag", "relative_intensity": null, "raman_active": true, "kinetic_energy": "La 75%, Sr 24%"}, {"frequency_cm-1": 141, "symmetry": "B2g", "relative_intensity": null, "raman_active": true, "kinetic_energy": "Sr 82%"}, {"frequency_cm-1": 148, "symmetry": "B1g", "relative_intensity": null, "raman_active": true, "kinetic_energy": "Sr 93%", "motion": "stretches Sr–O"}, {"frequency_cm-1": 148, "symmetry": "Au", "relative_intensity": null, "raman_active": false, "kinetic_energy": "Sr 78%, O 18%"}, {"frequency_cm-1": 152, "symmetry": "B1u (∥ c)", "relative_intensity": 100, "raman_active": false, "kinetic_energy": "O 83%, La 17%", "motion": "stretches La–O and Sr–O"}, {"frequency_cm-1": 153, "symmetry": "B2u (∥ b)", "relative_intensity": 98, "raman_active": false, "kinetic_energy": "O 74%, La 20%", "motion": "stretches La–O"}, {"frequency_cm-1": 161, "symmetry": "B2g", "relative_intensity": null, "raman_active": true, "kinetic_energy": "Sr 54%, O 33%"}, {"frequency_cm-1": 168, "symmetry": "B1u (∥ c)", "relative_intensity": 3, "raman_active": false, "kinetic_energy": "La 81%, O 16%"}, {"frequency_cm-1": 176, "symmetry": "B3u (∥ a)", "relative_intensity": 2, "raman_active": false, "kinetic_energy": "O 99%", "motion": "stretches Sr–O"}, {"frequency_cm-1": 177, "symmetry": "Ag", "relative_intensity": null, "raman_active": true, "kinetic_energy": "Sr 76%, La 24%"}, {"frequency_cm-1": 181, "symmetry": "B3g", "relative_intensity": null, "raman_active": true, "kinetic_energy": "Sr 41%, La 39%, O 20%"}, {"frequency_cm-1": 183, "symmetry": "B2u (∥ b)", "relative_intensity": 0, "raman_active": false, "kinetic_energy": "La 68%, Sr 23%"}, {"frequency_cm-1": 187, "symmetry": "B3u (∥ a)", "relative_intensity": 69, "raman_active": false, "kinetic_energy": "O 90%", "motion": "stretches La–O"}, {"frequency_cm-1": 195, "symmetry": "B1u (∥ c)", "relative_intensity": 0, "raman_active": false, "kinetic_energy": "O 88%", "motion": "stretches La–O"}, {"frequency_cm-1": 206, "symmetry": "B3g", "relative_intensity": null, "raman_active": true, "kinetic_energy": "La 75%, O 18%"}, {"frequency_cm-1": 212, "symmetry": "Au", "relative_intensity": null, "raman_active": false, "kinetic_energy": "O 85%", "motion": "stretches Sr–O"}, {"frequency_cm-1": 219, "symmetry": "B2g", "relative_intensity": null, "raman_active": true, "kinetic_energy": "O 80%, Sr 20%", "motion": "stretches Sr–O and La–O"}, {"frequency_cm-1": 223, "symmetry": "B3u (∥ a)", "relative_intensity": 2, "raman_active": false, "kinetic_energy": "Sr 59%, La 36%"}, {"frequency_cm-1": 231, "symmetry": "Ag", "relative_intensity": null, "raman_active": true, "kinetic_energy": "O 100%", "motion": "stretches Sr–O"}, {"frequency_cm-1": 252, "symmetry": "B1g", "relative_intensity": null, "raman_active": true, "kinetic_energy": "O 93%", "motion": "stretches Sr–O"}, {"frequency_cm-1": 262, "symmetry": "B2u (∥ b)", "relative_intensity": 10, "raman_active": false, "kinetic_energy": "O 91%", "motion": "stretches La–O"}, {"frequency_cm-1": 268, "symmetry": "B3g", "relative_intensity": null, "raman_active": true, "kinetic_energy": "O 82%, La 18%"}, {"frequency_cm-1": 269, "symmetry": "B2g", "relative_intensity": null, "raman_active": true, "kinetic_energy": "O 79%, Sr 15%"}, {"frequency_cm-1": 290, "symmetry": "Au", "relative_intensity": null, "raman_active": false, "kinetic_energy": "O 96%", "motion": "stretches La–O"}, {"frequency_cm-1": 297, "symmetry": "Ag", "relative_intensity": null, "raman_active": true, "kinetic_energy": "O 100%", "motion": "stretches La–O"}, {"frequency_cm-1": 301, "symmetry": "B1u (∥ c)", "relative_intensity": 23, "raman_active": false, "kinetic_energy": "O 94%", "motion": "stretches La–O"}, {"frequency_cm-1": 311, "symmetry": "B2u (∥ b)", "relative_intensity": 11, "raman_active": false, "kinetic_energy": "O 92%", "motion": "stretches La–O"}, {"frequency_cm-1": 324, "symmetry": "B3g", "relative_intensity": null, "raman_active": true, "kinetic_energy": "O 78%, La 16%", "motion": "stretches Sr–O"}, {"frequency_cm-1": 348, "symmetry": "B3u (∥ a)", "relative_intensity": 49, "raman_active": false, "kinetic_energy": "O 91%", "motion": "stretches Sr–O"}, {"frequency_cm-1": 350, "symmetry": "B1u (∥ c)", "relative_intensity": 3, "raman_active": false, "kinetic_energy": "O 99%", "motion": "stretches La–O"}, {"frequency_cm-1": 354, "symmetry": "B1g", "relative_intensity": null, "raman_active": true, "kinetic_energy": "O 97%", "motion": "stretches La–O and Sr–O"}, {"frequency_cm-1": 375, "symmetry": "B2g", "relative_intensity": null, "raman_active": true, "kinetic_energy": "O 98%", "motion": "stretches La–O and Sr–O"}, {"frequency_cm-1": 376, "symmetry": "B2u (∥ b)", "relative_intensity": 0, "raman_active": false, "kinetic_energy": "O 99%", "motion": "stretches La–O"}, {"frequency_cm-1": 380, "symmetry": "Au", "relative_intensity": null, "raman_active": false, "kinetic_energy": "O 99%", "motion": "stretches Sr–O"}, {"frequency_cm-1": 442, "symmetry": "B3u (∥ a)", "relative_intensity": 15, "raman_active": false, "kinetic_energy": "O 99%", "motion": "stretches Sr–O and La–O"}, {"frequency_cm-1": 456, "symmetry": "Au", "relative_intensity": null, "raman_active": false, "kinetic_energy": "O 100%", "motion": "stretches Sr–O"}, {"frequency_cm-1": 488, "symmetry": "B1u (∥ c)", "relative_intensity": 10, "raman_active": false, "kinetic_energy": "O 99%", "motion": "stretches La–O"}, {"frequency_cm-1": 488, "symmetry": "B2u (∥ b)", "relative_intensity": 11, "raman_active": false, "kinetic_energy": "O 99%", "motion": "stretches La–O"}, {"frequency_cm-1": 501, "symmetry": "Ag", "relative_intensity": null, "raman_active": true, "kinetic_energy": "O 99%", "motion": "stretches La–O and Sr–O"}, {"frequency_cm-1": 516, "symmetry": "B3g", "relative_intensity": null, "raman_active": true, "kinetic_energy": "O 96%", "motion": "stretches La–O and Sr–O"}]}, "structure": {"cell": {"a": 12.277, "b": 6.821, "c": 6.858}, "sites": [["Sr", "8d", 0.2063, 0, 0], ["La", "8f", 0, 0.1673, 0.667], ["O", "4a", 0, 0, 0], ["O", "16g", 0.13, 0.1585, 0.3481]], "relaxed_in": "r²SCAN", "starting_structure": "a calculated one from the Alexandria database"}, "ground_state": {"method": "r²SCAN", "program": "dft", "energy_above_hull_meV_per_atom": 60, "magnetic_order": "none"}, "notes_on_the_results": {"notes": ["The second strongest line, at 153 cm⁻¹, is 98% as strong as the strongest, so a small error could make them change places.", "The Born charges, as means over directions and each element's atoms, are 2.52 for Sr, 3.90 for La and −2.57 for O. A line's dipole needn't follow from the mean Born charges, since their principal values run from 2.11 to 3.12 for Sr and from −3.01 to −1.93 for O."]}, "run_times": {"this_property": ["r²SCAN DFPT Γ-point phonons, permittivity and Born charges with their ground state (18 atoms, 36 k-points, further k-points of its own for the field's response): 26 s on 16 vCPUs (AMD EPYC)."]}}